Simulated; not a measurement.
{"formula": "Li4Au2PbSn", "space_group": "P-4m2", "property": "band gap", "method": {"name": "HSE06, without phonons or spin–orbit coupling", "program": "dft", "known_error": "In our tests HSE06 closed several narrow gaps, of up to 0.3 eV, and an optical one of 0.75 eV. A zero can also be false where the real crystal has a lower symmetry."}, "values": {"band_gap_eV": 0.0, "band_gap_with_spin_orbit_eV": null}, "structure": {"cell": {"a": 4.612, "c": 6.649}, "sites": [["Li", "1a", 0, 0, 0], ["Li", "1c", 0.5, 0.5, 0.5], ["Li", "2g", 0, 0.5, 0.2576], ["Au", "2g", 0, 0.5, 0.7347], ["Pb", "1b", 0.5, 0.5, 0], ["Sn", "1d", 0, 0, 0.5]], "relaxed_in": "r²SCAN", "starting_structure": "a calculated one from the Open Quantum Materials Database"}, "ground_state": {"method": "r²SCAN", "program": "dft", "energy_above_hull_meV_per_atom": 0, "band_gap_eV": 0.0, "band_gap_with_spin_orbit_eV": 0.0, "magnetic_order": "none"}, "notes_on_the_results": {"notes": ["HSE06 with spin–orbit coupling wasn't run, since so plain a metal would have no gap with it either."]}, "run_times": {"this_property": ["HSE06 single point with band energies (8 atoms, 108 k-points, bands at 7 k-points): 27 s on 16 vCPUs (Intel Xeon)."]}}